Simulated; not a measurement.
{"formula": "Cd2PtO4", "space_group": "Pbam", "property": "relaxed structure and formation energy", "method": {"name": "r²SCAN", "program": "our DFT code", "known_error": "On oxides and halides in our tests, it missed measured formation enthalpies by 0.07 eV per atom and volumes by 1% on average. Its competing phases and elements may have used any of our builds. Put on one zero, their energies agreed within 0.13 meV per atom in nine of ten, but about one magnetic run in fifty ended in another state."}, "notes": ["A learned potential took the relaxation's first steps, and DFT finished it. No distortion of lower symmetry was looked for, except any that an order of spins or orbitals brings, so the crystal may be unstable against one.", "The values with spin–orbit coupling rest on a further run, with no atom moved. All the others leave it out. In our tests on six compounds, our DFT code and VASP differed by 0.01 eV per atom on average in the coupling's effect on the formation energy.", "The hull is built from a list of measured and predicted phases of these elements, in the same method. Most of those were relaxed by a learned potential and then loosely by DFT, which in a few left the potential's cell as it was.", "In our tests the cohesive energies of 22 transition metals missed by 0.4 eV per atom on average, and a compound carries its elements' errors in proportion.", "A label such as O1 counts that element's sites, in the structure's order.", "The formation energy is relative to hcp Cd, fcc Pt and O₂ molecules.", "The gap of an oxide of Zn, Cd, In or tetravalent Sn in r²SCAN is often half the real one."], "structure": {"cell": {"a": 5.561, "b": 9.782, "c": 3.152}, "sites": [["Cd", "4g", 0.0583, 0.3216, 0], ["Pt", "2b", 0, 0, 0.5], ["O", "4g", 0.2233, 0.0374, 0], ["O", "4h", 0.1389, 0.8094, 0.5]], "relaxed_in": "r²SCAN", "before_relaxation": {"source": "a calculated one from the Open Quantum Materials Database", "space_group": "Pbam", "cell": {"a": 5.587, "b": 9.849, "c": 3.176}, "sites": [["Cd", "4g", 0.0581, 0.3219, 0], ["Pt", "2b", 0, 0, 0.5], ["O", "4g", 0.2248, 0.0358, 0], ["O", "4h", 0.1381, 0.8092, 0.5]]}}, "values": {"formation_energy_eV_per_atom": -1.059, "energy_above_hull_meV_per_atom": 0, "cohesive_energy_eV_per_atom": 3.8, "band_gap_eV": 1.01, "gap_is_direct": false, "least_direct_gap_eV": 1.09, "density_g_per_cm3": 9.37, "volume_Å3_per_atom": 12.25, "magnetic_order": "none", "formation_energy_with_spin_orbit_eV_per_atom": -1.07, "band_gap_with_spin_orbit_eV": 1.0, "least_direct_gap_with_spin_orbit_eV": 1.08, "dimensions_of_bonding": 3, "is_polar": false, "nearest_neighbours_Å": {"Pt–O": 2.02, "Cd–O": 2.31}, "neighbours": {"Cd": "7 O (6 at 2.31 to 2.43 and 1 at 2.93 Å) and 4 Cd (2 at 3.11 and 2 at 3.15 Å)", "Pt": "6 O (2 at 2.02 and 4 at 2.04 Å) [PtO₆ octahedron, angles 79 to 101°]", "O1": "2 Pt at 2.04 Å (101° apart) and 3 Cd (1 at 2.32, 1 at 2.43 and 1 at 2.93 Å)", "O2": "1 Pt at 2.02 Å and 4 Cd at 2.31 Å"}, "shortest_distances_of_other_pairs_Å": {"Pt–Pt": 3.15, "Cd–Pt": 3.4}, "lowest_mixture_of_other_formulas": [{"formula": "Cd6PtO8", "space_group": "Fm-3m", "share_of_atoms": 0.536, "formation_energy_eV_per_atom": -1.164, "structure_is_from": "OQMD"}, {"formula": "Cd2Pt3O8", "space_group": "R-3m", "share_of_atoms": 0.464, "formation_energy_eV_per_atom": -0.889, "structure_is_by_analogy": true}], "energy_above_that_mixture_meV_per_atom": -22}, "notes_on_the_results": {"notes": ["Through its 7 O, Cd shares faces with 2 Cd, edges with 3 Cd and 4 Pt, and corners with 6 Cd and 2 Pt. Through its 6 O, Pt shares edges with 8 Cd and 2 Pt, and corners with 4 Cd.", "Learned potentials relaxed some other structures of this formula and put them higher, and DFT didn't calculate them. The nearest is in space group Imma, and is estimated to lie about 70 meV per atom higher.", "The relaxed crystal is itself among the listed phases, one from OQMD.", "No moments survive from a start with parallel spins.", "The band gap is indirect, from the zone-boundary point k = (0, 0, 0.5) to Γ. The least direct gap lies at Γ. Here k is in the reciprocal axes of the conventional cell."]}, "run_times": {"relaxation_and_ground_state": ["The learned potential PET-MAD, first guess at the structure, which DFT may not use (14 atoms): 10 s on 4 vCPUs (Intel Xeon).", "Our DFT code, r²SCAN single point, 3 runs (14 atoms): from 8 s (36 k-points) to 12 s (216 k-points) on 4 vCPUs, summing to 32 s.", "Our DFT code, r²SCAN relaxation (14 atoms, 60 k-points, 5 steps): 3 s on one H100 GPU.", "Our DFT code, r²SCAN single point with band energies, 2 runs (14 atoms, 60 k-points): 6 s (bands at 8 k-points) and 9 s (bands at 97 k-points) on 4 vCPUs.", "Our DFT code, r²SCAN+SOC single point with band energies (14 atoms, 36 k-points, bands at 12 k-points): 35 s on 4 vCPUs (Intel Xeon Platinum 8375C).", "Together these used 6.1 vCPU-minutes and 3 s of an H100."]}}